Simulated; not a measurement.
{"material": "amorphous In₁₆As₇Se₇₇", "nominal_atomic_percent": {"As": 7.0, "In": 16.0, "Se": 77.0}, "how_its_cells_were_made": "A learned potential (a NEP) cooled 6 melts of about 100 atoms (starting temperature 1200 K) at 0.7 K/ps, under 0.3 GPa, and another, PET-MAD, annealed them. VASP, in r²SCAN+rVV10 without spin, then relaxed each glass's atoms and volume at 0 K. The melts were cooled under a load, which was chosen to bring six trial glasses near their measured densities. So fast a quench leaves more disorder than a real glass has, and the composition may really crystallise or unmix.", "cell": "Number 5 of 6. One cell's values scatter about the glass's.", "atoms_in_the_cell": {"As": 7, "In": 15, "Se": 75}, "structure": {"method": "A learned potential's quench, last relaxed in r²SCAN+rVV10 by our DFT code.", "cubic_cell_side_angstrom": 14.059, "positions_angstrom": {"As": [[9.36, 7.58, 7.14], [2.35, 9.96, 4.09], [13.19, 10.71, 3.45], [5.32, 13.0, 0.35], [11.98, 6.63, 10.44], [13.95, 13.85, 8.87], [6.31, 3.93, 10.31]], "In": [[9.48, 3.21, 5.71], [3.03, 6.3, 2.61], [13.54, 7.23, 2.79], [4.4, 2.89, 2.33], [5.08, 9.55, 6.69], [0.65, 10.11, 7.38], [3.35, 7.27, 9.41], [8.22, 2.05, 1.43], [1.91, 11.95, 10.86], [10.99, 4.6, 2.01], [0.45, 3.6, 2.54], [6.68, 5.78, 2.58], [9.72, 2.73, 9.76], [11.86, 0.97, 1.44], [4.51, 5.45, 13.15]], "Se": [[4.63, 11.22, 11.02], [2.39, 2.96, 6.01], [13.14, 11.89, 13.22], [3.55, 8.14, 5.15], [9.89, 9.83, 6.34], [8.01, 2.97, 11.71], [0.18, 13.5, 6.39], [6.16, 2.46, 5.95], [7.05, 7.39, 6.25], [3.72, 4.87, 8.38], [4.38, 9.58, 12.85], [5.91, 9.72, 3.39], [13.69, 11.49, 9.48], [5.31, 8.88, 9.15], [8.13, 7.22, 0.39], [8.44, 11.17, 7.56], [4.41, 13.37, 12.23], [0.41, 1.1, 1.14], [13.32, 5.38, 0.87], [0.48, 5.4, 7.85], [6.95, 1.05, 7.77], [4.94, 7.26, 0.98], [10.14, 0.19, 9.23], [9.61, 6.47, 10.77], [7.9, 13.78, 11.56], [9.11, 8.32, 9.4], [2.07, 0.23, 9.7], [2.21, 8.75, 12.63], [2.38, 6.5, 11.77], [7.8, 9.61, 0.2], [4.11, 11.41, 3.25], [0.33, 2.98, 7.12], [7.83, 7.69, 4.04], [7.63, 0.15, 3.18], [12.25, 2.57, 3.52], [0.68, 1.14, 12.82], [3.81, 0.66, 0.98], [5.63, 0.96, 4.21], [8.68, 3.99, 3.33], [6.58, 11.72, 6.07], [2.46, 13.28, 6.08], [6.4, 3.79, 0.69], [10.59, 12.84, 2.01], [11.82, 9.17, 2.25], [7.72, 13.75, 13.91], [12.3, 2.98, 10.22], [7.76, 10.67, 2.27], [12.78, 0.1, 12.24], [8.18, 11.49, 11.07], [6.25, 6.13, 11.25], [12.2, 5.83, 7.7], [1.37, 11.83, 13.4], [4.78, 4.84, 4.14], [2.97, 11.34, 7.43], [1.04, 5.62, 4.24], [10.38, 2.63, 0.08], [10.37, 6.61, 0.25], [5.6, 13.27, 7.75], [2.68, 3.71, 10.11], [9.73, 0.66, 5.53], [13.18, 9.35, 5.47], [10.54, 11.33, 11.36], [2.63, 4.26, 0.85], [1.73, 8.71, 2.1], [11.34, 0.76, 7.27], [10.76, 9.4, 12.79], [11.54, 12.39, 4.11], [0.91, 8.02, 8.88], [4.43, 3.03, 11.67], [12.68, 4.72, 11.72], [11.95, 4.61, 5.59], [12.68, 8.54, 11.82], [2.1, 1.82, 3.98], [11.29, 6.39, 4.18], [8.61, 4.18, 7.91]]}}, "density": {"method": "The volume that VASP's r²SCAN+rVV10 gave after the learned potential's quench.", "known_error": "It was about 4% under the measured density in 32 chalcogenide glasses and films.", "g_per_cm3": 4.88}, "thermal_conductivity": {"method": "Calculated by the harmonic theory of Allen and Feldman, in r²SCAN+rVV10 without spin, by our plane-wave PAW DFT code. That relaxed the cell's atoms again at its volume, to 0.003 eV/Å, and found its force constants by perturbation theory, at 300 eV and Γ. They were interpolated to 4×4×4 wavevectors. The long-ranged forces of the Born charges are left out in this cell, where the filled and empty levels at that k-point, which may be a defect's, lie within 0.5 eV, and the levels there are smeared by 0.05 eV. A mode's diffusivity sums its couplings to the others by the heat flux, and we gave that sum's delta function a Gaussian's standard deviation of 0.37 meV, which is four spacings of the lower half of the modes. The modes have Bose–Einstein statistics, and the structure is frozen at every temperature. Anharmonicity, the long free paths of sound waves, any electrons' heat and a film's interfaces are left out.", "known_error": "It usually reads low, and it failed its check on changes. For about 35 chalcogenide glasses and films at room temperature, it gave a median of about 0.75 of the measured value, and 0.6 to 1.15 for eight in ten. Most bulk selenides read about 0.7, as did Ge₂Sb₂Te₅, the best-measured film, while one laboratory's films and two Te-rich glasses mostly read high. It followed the changes among bulk Ge–Ga–Se glasses, but among like tellurides it did worse than assuming none. Other temperatures are unchecked, and many such glasses soften or crystallise below 600 K.", "at_300_k_w_per_m_k": 0.153, "along_x_y_and_z_at_300_k_w_per_m_k": [0.169, 0.151, 0.14], "by_temperature_w_per_m_k": {"100 K": 0.141, "150 K": 0.148, "200 K": 0.151, "250 K": 0.153, "300 K": 0.153, "400 K": 0.154, "500 K": 0.155, "600 K": 0.155}}, "run_times": ["r²SCAN+rVV10 relaxation, perturbation theory and Allen–Feldman sums in our DFT code (97 atoms): 902 s on 16 vCPUs (AMD EPYC)."]}